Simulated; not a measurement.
{"material": "amorphous Ti₅₅La₂₇Nb₁₈", "nominal_atomic_percent": {"La": 27.0, "Nb": 18.0, "Ti": 55.0}, "how_its_cells_were_made": "The learned potential PET-MAD-S 1.6 cooled 6 melts of about 100 atoms (starting temperature 1400 to 1600 K) at 11 to 13 K/ps, with its pressure corrected to DFT's, to 45% of their starting temperature, and then to 300 K in a few ps. VASP, in r²SCAN at one k-point, without spin, then relaxed each glass's atoms and volume at 0 K. So fast a quench leaves more disorder than a real glass has, and the composition may really crystallise or unmix.", "caution": "Some of these results are doubtful; see the notes after them.", "cell": "Number 6 of 6. One cell's values scatter about the glass's.", "atoms_in_the_cell": {"La": 28, "Nb": 18, "Ti": 56}, "structure": {"method": "A learned potential's quench, relaxed in r²SCAN by VASP.", "cubic_cell_side_angstrom": 13.288, "positions_angstrom": {"La": [[10.57, 0.21, 0.45], [9.66, 0.18, 7.39], [1.28, 1.84, 11.7], [4.9, 11.3, 5.46], [12.13, 9.97, 1.41], [11.02, 10.9, 11.41], [2.33, 0.95, 4.55], [5.95, 13.23, 2.99], [11.62, 12.23, 4.04], [12.28, 0.08, 9.59], [8.39, 0.41, 10.72], [3.65, 12.08, 9.2], [3.48, 8.67, 10.98], [10.83, 3.05, 11.62], [5.93, 8.44, 2.89], [0.77, 10.47, 9.39], [0.97, 0.51, 1.49], [8.11, 11.09, 0.53], [8.99, 9.33, 3.16], [9.2, 1.13, 3.57], [4.62, 13.29, 12.08], [1.45, 11.12, 12.66], [2.93, 8.73, 6.77], [8.28, 10.75, 5.87], [1.99, 10.53, 3.19], [0.72, 11.58, 6.22], [6.58, 9.89, 10.81], [4.67, 10.37, 0.8]], "Nb": [[13.04, 5.21, 10.96], [12.9, 8.19, 7.04], [10.74, 7.02, 3.14], [12.58, 2.33, 4.0], [11.71, 2.7, 1.66], [8.21, 7.94, 8.3], [6.14, 7.98, 6.05], [1.63, 3.14, 2.35], [11.4, 10.51, 7.44], [0.03, 8.73, 11.63], [6.23, 5.42, 4.36], [5.14, 5.91, 11.63], [9.22, 10.34, 8.89], [6.01, 9.78, 7.94], [7.16, 6.46, 10.22], [2.2, 8.48, 1.4], [9.63, 7.96, 0.52], [4.34, 0.93, 7.02]], "Ti": [[12.57, 1.19, 6.54], [5.07, 2.82, 4.8], [11.37, 6.97, 11.99], [4.55, 2.19, 1.4], [1.56, 1.01, 7.98], [6.93, 1.75, 0.29], [11.86, 6.02, 5.32], [13.23, 3.73, 6.29], [2.8, 5.32, 8.38], [8.85, 3.38, 0.98], [9.88, 5.3, 7.18], [6.85, 3.16, 2.78], [9.14, 8.28, 11.09], [7.17, 5.65, 7.35], [0.79, 3.52, 8.98], [6.04, 1.65, 9.3], [4.31, 5.74, 6.14], [11.31, 8.11, 9.35], [8.11, 5.88, 2.13], [8.38, 3.35, 8.5], [5.57, 3.36, 7.21], [2.73, 3.2, 6.69], [4.2, 4.57, 2.82], [12.36, 5.64, 8.19], [5.08, 7.14, 8.54], [4.94, 2.88, 11.83], [1.62, 6.76, 12.56], [4.26, 6.79, 0.72], [7.91, 3.63, 5.61], [10.58, 2.96, 5.94], [6.86, 7.79, 13.15], [7.44, 3.65, 11.22], [1.87, 5.93, 1.94], [1.91, 4.85, 4.43], [1.18, 6.15, 6.43], [2.51, 4.77, 10.9], [3.37, 7.21, 3.84], [5.21, 4.4, 9.52], [3.12, 4.08, 0.17], [11.38, 3.07, 8.51], [10.25, 8.12, 6.65], [6.88, 1.12, 6.36], [11.9, 9.15, 4.74], [0.6, 7.5, 3.86], [0.89, 7.12, 9.55], [9.78, 5.65, 9.9], [0.22, 4.38, 0.22], [6.14, 4.48, 0.57], [12.74, 4.98, 2.95], [8.49, 5.84, 12.55], [8.62, 6.55, 5.06], [3.35, 2.3, 9.35], [12.83, 7.08, 1.1], [6.72, 12.28, 8.26], [9.93, 4.32, 3.56], [10.73, 5.21, 0.93]]}}, "density": {"method": "The volume that VASP's r²SCAN gave after the learned potential's quench.", "known_error": "Against 31 measured amorphous metals it was 3% high on average, and its root-mean-square error in a change was 9%.", "g_per_cm3": 5.83}, "resistivity": {"method": "Calculated by the Kubo–Greenwood formula, in r²SCAN without spin, by our plane-wave PAW DFT code, at 500 eV on a shifted 3×3×3 mesh. The formula's delta function is broadened to a half-width of 0.1 eV at 1/e of its height. The conductivity is averaged over the axes. The structure is VASP's relaxed one, with no thermal motion, so the temperature enters only by the Fermi function. Spin–orbit coupling, localisation beyond the cell, and a real sample's impurities, voids and surfaces are left out.", "known_error": "It narrowly missed our bar on 93 measured amorphous metals with under 40% of Mn, Fe and Co. It was about 10% low on average, and the root-mean-square error of the logarithm was 26% (32% among films), against 53% for one constant. By a split made afterwards, the 71 that are based on transition metals give 21% against 28%, with 83% of clearly different pairs in the right order, where our bar is 85%. All ten that measure over 300 µΩ cm came out at 0.4 to 0.7 of that. Only one of the 93 held nitrogen, and none was a boride or phosphide of an early transition metal.", "cautions": ["Some of these results are doubtful; see the notes after them."], "at_300_k_microohm_cm": 165.0, "at_other_broadenings_microohm_cm": {"0.05 eV": 169.0, "0.2 eV": 157.0, "0.4 eV": 148.0}, "notes_on_the_results": {"cautions": ["In this cell, the program found no broadening at which the conductivity is level at 300 K.", "Among the checked alloys that were calculated at 100 to 200 µΩ cm, one constant did as well as this method (22%), so a small difference from another such alloy may not be real."]}}, "density_of_states": {"method": "Our sums over the same levels, in r²SCAN without spin, by our plane-wave PAW DFT code, each broadened by exp(−x²/s²) with s = 0.15 eV, and counting both spins.", "known_error": "It wasn't checked against measurements. A measured Sommerfeld coefficient is larger than the bare one, by the electrons' coupling to vibrations and spins.", "at_the_fermi_level_per_ev_and_atom": 1.2}, "notes_on_the_results": {"caution": ["Some or all of this alloy's cells have partly unmixed, into domains about as wide as a cell. So the values can depend on the cell's size, and needn't be a uniform glass's."]}, "run_times": ["r²SCAN ground state and Kubo–Greenwood sums in our DFT code (102 atoms): 644 s on 16 vCPUs (AMD EPYC)."]}